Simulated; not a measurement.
{"series": "CH3NCH2* + O* → CH3NCH* + OH*, on the clean faces of conductors", "what_changes": "the face", "about": "These values are gathered from the members' own records, and the series may have further members that aren't given here. A pair of members is compared in the methods that have both. The methods disagree on it if two put it in opposite orders, each by more than any stated margin, and it's otherwise too close to tell if one is within that margin. Signs are counted likewise. A percentage is null where the mean size is within the margin. Agreement between methods doesn't show that they're right.", "quantities": [{"quantity": "the reaction's energy, in eV", "methods_and_checks": ["Plane-wave PAW DFT. rev-vdW-DF2 made the structures and vibrations, from starts that learned potentials proposed, and r²SCAN+rVV10, optB88-vdW and RPBE are single points on those structures. optB88-vdW is close kin to rev-vdW-DF2, so their agreement shows little, and RPBE has no dispersion, so it binds large fragments too weakly. A star marks what is adsorbed. Each fragment is alone in its cell on a clean face, where a film that grows is crowded and rough. Energies are electronic, with no zero-point energy unless they say so. Against 9 binding energies of H, O and small molecules on Ru, Rh and Ir, derived from measurements, the mean absolute error was 0.33 eV (29% of the mean size) in rev-vdW-DF2, 0.49 (43%) in r²SCAN+rVV10, 0.33 (29%) in optB88-vdW and 0.29 (25%) in RPBE. In rev-vdW-DF2, all of them were too strong. RPBE's error is mostly that of NH₃ and two alkanes, which it binds too weakly or not at all. In rev-vdW-DF2, 7 differences between them of over 0.2 eV (0.61 on average) were 25% off, and 100% had the right sign. So rev-vdW-DF2 missed our pass mark (0.2 eV and 25%, with differences under 50% off and 85% right in sign). Trends between faces are barely tested. No measured case had a halogen, a precursor or a large ligand, or was on Mo or a compound."], "members": [{"member": "Cu(111)", "rev-vdW-DF2": -0.19, "r²SCAN+rVV10": -0.34, "optB88-vdW": -0.12, "RPBE": -0.01}, {"member": "Mo(110)", "rev-vdW-DF2": 0.47, "r²SCAN+rVV10": 0.42, "optB88-vdW": 0.5, "RPBE": 0.51}, {"member": "Mo(111)", "rev-vdW-DF2": 0.5, "r²SCAN+rVV10": 0.44, "optB88-vdW": 0.57, "RPBE": 0.43}, {"member": "Mo(321)", "rev-vdW-DF2": 0.31, "r²SCAN+rVV10": 0.28, "optB88-vdW": 0.32, "RPBE": 0.25}, {"member": "Ru(0001)", "rev-vdW-DF2": 0.22, "r²SCAN+rVV10": 0.2, "optB88-vdW": 0.27, "RPBE": 0.2}, {"member": "W(110)", "rev-vdW-DF2": 0.58, "r²SCAN+rVV10": 0.51, "optB88-vdW": 0.63, "RPBE": 0.62}], "agreement": {"margin": 0.05, "all methods but RPBE": {"on_each_member's_sign": {"agree": 6, "disagree": 0}, "on_each_pair's_order": {"agree": 13, "disagree": 0, "too_close_to_tell": 2}}, "all methods": {"on_each_member's_sign": {"agree": 5, "disagree": 0, "too_close_to_tell": 1}, "on_each_pair's_order": {"agree": 13, "disagree": 1, "too_close_to_tell": 1}}, "r²SCAN+rVV10 against rev-vdW-DF2": {"on_each_member's_sign": {"agree": 6, "disagree": 0}, "on_each_pair's_order": {"agree": 14, "disagree": 0, "too_close_to_tell": 1}, "mean_difference": -0.0633, "mean_absolute_difference_as_percent_of_the_mean_size": 16.7, "mean_absolute_difference_in_changes_between_members_as_percent_of_their_mean_size": 16.1}, "optB88-vdW against rev-vdW-DF2": {"on_each_member's_sign": {"agree": 6, "disagree": 0}, "on_each_pair's_order": {"agree": 13, "disagree": 0, "too_close_to_tell": 2}, "mean_difference": 0.0467, "mean_absolute_difference_as_percent_of_the_mean_size": 12.3, "mean_absolute_difference_in_changes_between_members_as_percent_of_their_mean_size": 8.7}, "RPBE against rev-vdW-DF2": {"on_each_member's_sign": {"agree": 5, "disagree": 0, "too_close_to_tell": 1}, "on_each_pair's_order": {"agree": 13, "disagree": 0, "too_close_to_tell": 2}, "mean_difference": 0.0183, "mean_absolute_difference_as_percent_of_the_mean_size": 18.1, "mean_absolute_difference_in_changes_between_members_as_percent_of_their_mean_size": 33.2}}}, {"quantity": "the barrier, as the rise from the reactants to the highest of them, the top and the products, in eV", "methods_and_checks": ["Plane-wave PAW DFT. rev-vdW-DF2 made the structures and vibrations, from starts that learned potentials proposed, and r²SCAN+rVV10, optB88-vdW and RPBE are single points on those structures. optB88-vdW is close kin to rev-vdW-DF2, so their agreement shows little, and RPBE has no dispersion, so it binds large fragments too weakly. A star marks what is adsorbed. Each fragment is alone in its cell on a clean face, where a film that grows is crowded and rough. Energies are electronic, with no zero-point energy unless they say so. Against 15 barriers of small molecules on Ru, Rh, Ir and NiAl, derived from measurements (three are those of functionals that match molecular beams, one of them RPBE), the mean absolute error was 0.41 eV (46% of the mean size) in rev-vdW-DF2, 0.50 (55%) in r²SCAN+rVV10, 0.35 (39%) in optB88-vdW and 0.16 (18%) in RPBE. On average rev-vdW-DF2 put the 7 from the gas 0.56 eV (77%) too low, the 5 splittings on the surface 0.29 eV (31%) too low and the 3 recombinations 0.28 eV (22%) too high. In rev-vdW-DF2, 29 differences between them of over 0.2 eV (0.87 on average) were 58% off, and 86% had the right sign. So rev-vdW-DF2 missed our pass mark (0.2 eV and 25%, with differences under 50% off and 85% right in sign). RPBE met it. Trends between faces are barely tested. No measured case had a halogen, a precursor or a large ligand, or was on Mo or a silicide."], "members": [{"member": "Cu(111)", "note": "The minimum just before the top, with the reactants side by side, lies 0.12 eV below them apart, so the barrier from there is that much higher.", "rev-vdW-DF2": 0.76, "r²SCAN+rVV10": 0.76, "optB88-vdW": 0.83, "RPBE": 0.91}, {"member": "Mo(110)", "rev-vdW-DF2": 1.51, "r²SCAN+rVV10": 1.56, "optB88-vdW": 1.57, "RPBE": 1.58}, {"member": "Mo(111)", "rev-vdW-DF2": 1.03, "r²SCAN+rVV10": 1.09, "optB88-vdW": 1.06, "RPBE": 0.87}, {"member": "Mo(321)", "rev-vdW-DF2": 1.33, "r²SCAN+rVV10": 1.43, "optB88-vdW": 1.4, "RPBE": 1.62}, {"member": "Ru(0001)", "rev-vdW-DF2": 1.29, "r²SCAN+rVV10": 1.32, "optB88-vdW": 1.4, "RPBE": 1.32}, {"member": "W(110)", "rev-vdW-DF2": 1.55, "r²SCAN+rVV10": 1.63, "optB88-vdW": 1.61, "RPBE": 1.61}], "agreement": {"margin": 0.05, "all methods but RPBE": {"on_each_member's_sign": {"agree": 6, "disagree": 0}, "on_each_pair's_order": {"agree": 13, "disagree": 0, "too_close_to_tell": 2}}, "all methods": {"on_each_member's_sign": {"agree": 6, "disagree": 0}, "on_each_pair's_order": {"agree": 10, "disagree": 0, "too_close_to_tell": 5}}, "r²SCAN+rVV10 against rev-vdW-DF2": {"on_each_member's_sign": {"agree": 6, "disagree": 0}, "on_each_pair's_order": {"agree": 13, "disagree": 0, "too_close_to_tell": 2}, "mean_difference": 0.0533, "mean_absolute_difference_as_percent_of_the_mean_size": 4.3, "mean_absolute_difference_in_changes_between_members_as_percent_of_their_mean_size": 12.2}, "optB88-vdW against rev-vdW-DF2": {"on_each_member's_sign": {"agree": 6, "disagree": 0}, "on_each_pair's_order": {"agree": 13, "disagree": 0, "too_close_to_tell": 2}, "mean_difference": 0.0667, "mean_absolute_difference_as_percent_of_the_mean_size": 5.4, "mean_absolute_difference_in_changes_between_members_as_percent_of_their_mean_size": 8.1}, "RPBE against rev-vdW-DF2": {"on_each_member's_sign": {"agree": 6, "disagree": 0}, "on_each_pair's_order": {"agree": 10, "disagree": 0, "too_close_to_tell": 5}, "mean_difference": 0.0733, "mean_absolute_difference_as_percent_of_the_mean_size": 10.2, "mean_absolute_difference_in_changes_between_members_as_percent_of_their_mean_size": 48.3}}}]}